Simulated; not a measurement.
{"formula": "Mg3In6Ga2", "space_group": "I4/mmm", "property": "optical response and colour of a metal", "method": {"name": "r²SCAN", "program": "dft", "known_error": "In our tests on 21 metals, its reflectance near 633 nm missed the measured one by 4 percentage points in the median, but by 19 to 28 in copper, TiN and AuAl₂, and in an earlier test by 38 in VN."}, "notes": ["The spectrum is that of independent particles, without local fields or spin–orbit coupling. The free electrons' damping isn't calculated, but taken as 0.1 eV. The transitions between bands are smeared by 0.1 eV, and their lifetimes, which would smooth peaks and dips, are left out.", "A reflectance is a flat surface's at normal incidence, and the colour is that of its mirror reflection in daylight. They and ε are means over polarisations. The film is free-standing and has that mean ε, and the sunlight is AM1.5G. The sphere is far smaller than the wavelength, and a value for a range is a mean over photon energy.", "The lowest plasmon is taken as the first energy at which ε₁ rises through zero with an ε₂ under 2, or under 5 if that zero is sharp. The strongest peak of energy loss can lie far higher. Over 8 eV ε₁ often grazes zero, so the plasmon can be many eV wide, and another zero could have counted. Its energy hasn't been tested against measurement."], "structure": {"cell": {"a": 4.308, "c": 28.829}, "sites": [["Mg", "2a", 0, 0, 0], ["Mg", "4e", 0, 0, 0.162], ["In", "4e", 0, 0, 0.2646], ["In", "8g", 0, 0.5, 0.0758], ["Ga", "4e", 0, 0, 0.3572]], "relaxed_in": "r²SCAN", "starting_structure": "a calculated one from the Alexandria database"}, "values": {"unscreened_plasma_energy_of_free_electrons_eV": 5.89, "least_unscreened_plasma_energy_over_polarisations_eV": 3.94, "polarisation_of_plasmon_and_onset": "across c", "lowest_plasmon_eV": 11.64, "interband_onset_eV": null, "reflectance_percent": {"450 nm": 77, "550 nm": 77, "633 nm": 73, "650 nm": 73}, "permittivity_at_633_nm": {"ε1": -19, "ε2": 42}, "interband_ε2": {"0.5 eV": 62, "0.75 eV": 42, "1 eV": 41, "1.25 eV": 45, "1.5 eV": 45, "2 eV": 40, "3 eV": 13, "5 eV": 2.1}, "plasmonic_quality_−ε1/ε2_at_633_nm": 0.45, "colour_CIELAB": {"L*": 90, "a*": -1, "b*": -1, "C*": 2}, "sunlight_absorbed_by_an_opaque_piece_percent": 26, "daylight_through_a_10_nm_film_percent": 10, "width_of_hyperbolic_range_eV": 0.0, "absorption_of_a_small_sphere_in_water_um2_per_um3": {"400 to 700 nm": 7.3, "700 to 1350 nm": 2.7}, "mean_interband_ε2_from_800_to_2500_nm": 45}, "ground_state": {"method": "r²SCAN", "program": "dft", "energy_above_hull_meV_per_atom": 82, "magnetic_order": "none"}, "notes_on_the_results": {"notes": ["The free electrons' plasma energy is 5.89 eV (6.6 across c and 3.9 along c). The plasmon is given for light polarised across c, where the crystal conducts best. With the transitions between bands, the lowest plasmon lies at 11.64 eV, where that polarisation's ε₁ rises through zero and ε₂, with the free electrons' part, is 0.12.", "For light polarised across c, the ε₂ of the transitions between bands is already over 1 at 0.3 eV, the lowest energy that is looked at, so no onset is given. A clear window, in which it stays under 1 just above the plasmon, is looked for only where the plasmon lies under 5 eV.", "At 633 nm, depending on the polarisation, it reflects 74% across c and 71% along c, a contrast of 3 points.", "The absorption of a small sphere of it in water has no strong, clear peak between 0.5 and 5 eV, but rises to 91 μm² per μm³ by 5 eV. The sphere's plasmon needs ε₁ near −3.5 and a small ε₂.", "From 0.75 eV to 1.61 eV, ε₁ is negative for one polarisation and positive for another. But to count as hyperbolic it has to be larger in size than ε₂ in both, and no such range is 0.05 eV wide. Within that stretch it comes nearest at 1.00 eV, where ε is −38 + 55i across c and 30 + 23i along c."]}, "run_times": {"this_property": ["r²SCAN single point with independent-particle optics (11 atoms, 256 k-points, 128-point k-mesh for the optics, 146 bands, k·p interpolation between the k-points): 2.5 min on 4 vCPUs (Intel Xeon)."]}}